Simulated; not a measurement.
{"formula": "C", "space_group": "P6_3/mmc", "property": "relaxed structure and ground state", "method": {"name": "OFR2", "program": "VASP 6.6.1", "in_general": "The crystal is relaxed with density functional theory in VASP, a plane-wave PAW code, using OFR2, a meta-GGA functional that takes the density's Laplacian in place of the orbitals' kinetic energy, with spin. DFT starts from a learned potential's guess (PET-MAD or PET-OMat) where that lies near the starting structure, and from the starting structure too where the guess goes far. A few collinear magnetic orders are tried wherever a moment survives, and the relaxation keeps the starting symmetry unless such an order lowers it. All this is at 0 K, for perfectly ordered crystals, without zero-point energy, spin–orbit coupling, a Hubbard U or long-range dispersion forces. VASP gives the energies, forces and stresses, and our own optimiser moves the atoms and the cell, with the stress corrected for the finite cutoff. In our tests 14 of 17 magnets with up to four atoms gave a result, for 4 to 38 core-hours each, and most larger ones hadn't after three hours on 16 CPUs. Its stress missed its energy's slope by enough to move the volumes of elemental H, Mn and Fe by 4 to 5%, and its forces on Zr were noisy by up to 0.08 eV/Å. Two elements that it doesn't take here converged in it to energies that seem too low by over 0.1 eV per atom, and a compound could do the same."}, "values": {"volume_Å3_per_atom": 8.9, "density_g_per_cm3": 2.24, "formation_energy_eV_per_atom": 0.0, "band_gap_eV": 0.0, "magnetic_order": "none"}, "structure": {"cell": {"a": 2.468, "c": 6.745}, "sites": [["C", "2b", 0, 0, 0.25], ["C", "2c", "1/3", "2/3", 0.25]], "relaxed_in": "OFR2", "starting_structure": "a measured one from the Crystallography Open Database", "before_relaxation": {"space_group": "P6_3/mmc", "cell": {"a": 2.464, "c": 6.711}, "sites": [["C", "2b", 0, 0, 0.25], ["C", "2c", "1/3", "2/3", 0.25]]}}, "measured": ["Measured at an unlisted temperature: a = 2.464 Å and c = 6.711 Å (Trucano and Chen, Nature, 1975; COD 9011577). The relaxed volume is 0.8% larger."], "notes_on_the_results": {"notes": ["Relaxed C: space group P6_3/mmc, 4 atoms in the primitive cell, 8.90 Å³ per atom, 2.24 g/cm³", "Neighbours: C1 has 3 C at 1.43 Å. C2 has 3 C at 1.43 Å.", "The strongest bonds, judged by their lengths, form layers, and the shortest contact between those is C–C at 3.37 Å.", "DFT ends in this structure both from the starting structure and from a learned potential's guess.", "Formation energy: 0.000 eV per atom, from graphite (space group P6_3/mmc).", "Magnetism: no moments survive from a start with parallel spins.", "Band gap (OFR2): none, as the valence and conduction bands overlap, by at least 0.03 eV. The density of states at the Fermi level, averaged over about 0.1 eV, is under 0.02 per eV per atom."]}, "run_times": {"this_calculation": ["VASP, OFR2 single point, 2 runs (4 atoms, 192 k-points, spin-polarised, light settings): 22 s each on 4 vCPUs (AMD EPYC).", "The learned potential PET-OMat, finite-difference Hessian to precondition DFT's relaxation, 6 runs (4 atoms): 10 to 11 s each on 4 vCPUs (AMD EPYC), summing to 61 s.", "VASP, OFR2 relaxation, 5 runs (4 atoms): from 61 s (147 k-points, 5 steps) to 77 s (720 k-points, 4 steps) on 4 vCPUs (AMD EPYC), summing to 5.9 min.", "VASP, OFR2 relaxation (4 atoms, 3,872 k-points, 3 steps): 62 s on 16 vCPUs (AMD EPYC).", "VASP, OFR2 single point with band energies (4 atoms, 845 k-points, bands at 1,003 k-points): 2.6 min on 4 vCPUs (AMD EPYC).", "Together these used 58 vCPU-minutes."]}}